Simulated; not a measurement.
{"formula": "Ba2RuNbO6", "space_group": "Fm-3m", "property": "Mössbauer parameters", "of": {"nucleus": "99Ru"}, "method": {"name": "r²SCAN", "program": "dft", "known_error": "In our tests its isomer shifts missed 11 measured ones by 0.06 mm/s on average, of a range of 1.9."}, "notes": ["The parameters are for atoms at rest. Velocities are for the γ ray of 89.4 keV.", "The hyperfine field rests on the calculated magnetic order, leaves out its orbital and dipolar parts, which can be as large, and isn't given as a value. In our tests on two oxides, with parallel spins, it was 0.9 and 2.9 times the measured one.", "The isomer shift is against Ru metal, from the density at the nucleus by a straight line that is fitted to the measured shifts of 11 sites. Four of those are complex ions, which we calculated in salts of our own choice.", "The remaining notes are on the crystal's structure and ground state.", "Without a U, r²SCAN can turn an insulating oxide or halide with moments into a metal.", "r²SCAN can give a metal moments that are too large, or that the real one lacks, and can choose the wrong order."], "caution": "The crystal's structure or ground state is in some doubt; see the notes after the results.", "values": {"sites": {"Ru": {"isomer_shift_mm_per_s": -0.57, "quadrupole_coupling_mm_per_s": 0, "contact_hyperfine_field_T": null}}}, "structure": {"cell": {"a": 8.103}, "sites": [["Ba", "8c", 0.25, 0.25, 0.25], ["Ru", "4a", 0, 0, 0], ["Nb", "4b", 0.5, 0.5, 0.5], ["O", "24e", 0.2532, 0, 0]], "relaxed_in": "r²SCAN", "starting_structure": "a calculated one from the Alexandria database"}, "ground_state": {"method": "r²SCAN", "program": "dft", "energy_above_hull_meV_per_atom": 11, "magnetic_order": "ferromagnetic"}, "notes_on_the_results": {"notes": ["At Ru the calculation gives a contact hyperfine field of −15.9 T, counted as positive along the crystal's net spin moment.", "By Löwdin's projections, Ru's d orbitals hold 6.47 electrons. These counts move charge from anions to cations, so they compare only between sites with like neighbours, and to about 0.03 electron.", "The remaining notes are on the crystal's structure and ground state.", "The Ru ions lie on a symmetry axis and, by a rough count from the net moment, may have their d level partly filled. Uniform strains that split it led to no clearly lower state, but no run started from a Jahn–Teller distortion that alternates from ion to ion. So r²SCAN could have missed a gap that needs such a distortion, or an order of the orbitals or charges.", "The ground state leaves out spin–orbit coupling, which is strong on Ru, and can change or remove the moments, and with them the order and any gap."]}, "run_times": {"this_property": ["r²SCAN single point with electric field gradients (10 atoms, 14×14×14 k-mesh, spin-polarised): 21 s on 16 vCPUs (AMD EPYC).", "r²SCAN single point with electric field gradients (10 atoms, 11×11×11 k-mesh, spin-polarised): 36 s on 4 vCPUs (AMD EPYC).", "r²SCAN single point (10 atoms, 1,024 k-points, spin-polarised): 37 s on 4 vCPUs (AMD EPYC).", "Together these used 10 vCPU-minutes."]}}